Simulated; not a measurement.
{"formula": "FeP3", "space_group": "P-1", "property": "elastic stiffness", "method": {"name": "r²SCAN, from the stresses under strains of about 1% with the atoms relaxed, at 0 K", "program": "dft", "known_error": "In our tests of r²SCAN on semiconductors and insulators without moments, the bulk modulus was typically 6% from the measured one (167 crystals), and the shear modulus 4%, mostly too high (57)."}, "notes": ["The constants are the independent ones, in Voigt's notation, with x along a and y in the plane of a and b.", "The first three moduli are a polycrystal's, as Hill's means of Reuss's and Voigt's bounds, and they give the sound speeds and the Debye temperature. The hydrostatic bulk modulus is a single crystal's, in the limit of zero pressure. The minimum conductivity is Cahill's estimate of what vibrations alone would carry in the same solid fully disordered, at high temperature, and isn't the crystal's.", "An elastically stable crystal can still have unstable vibrations.", "The remaining notes are on the crystal's structure and ground state.", "r²SCAN puts the magnetic metals Cr, Fe and Co too low in energy beside many of their compounds, so one that has been made can seem unstable, most of all where that element is among its competing phases."], "structure": {"cell": {"a": 5.659, "b": 5.735, "c": 7.854, "alpha": 111.43, "beta": 97.2, "gamma": 106.74}, "sites": [["Fe", "2i", 0.2236, 0.0878, 0.4576], ["Fe", "2i", 0.2737, 0.803, 0.8716], ["P", "2i", 0.1482, 0.3711, 0.1554], ["P", "2i", 0.1708, 0.0615, 0.7262], ["P", "2i", 0.1893, 0.5059, 0.5648], ["P", "2i", 0.3027, 0.4795, 0.9427], ["P", "2i", 0.3312, 0.0897, 0.1783], ["P", "2i", 0.3539, 0.7395, 0.4163]], "relaxed_in": "r²SCAN", "starting_structure": "a guess, made by putting other elements into another crystal's structure, and relaxing or resizing it with learned potentials"}, "values": {"bulk_modulus_GPa": 153, "shear_modulus_GPa": 135, "young_modulus_GPa": 313, "poisson_ratio": 0.16, "elastically_stable": true, "elastic_constants_GPa": {"C11": 342, "C12": 64.5, "C13": 37.7, "C22": 336, "C23": 58.5, "C33": 376, "C44": 145, "C55": 115, "C66": 133, "C14": 5.5, "C15": 19.5, "C16": 17.7, "C24": -15.6, "C25": 4.1, "C26": -35.9, "C34": -0.1, "C35": -20.6, "C36": -0.8, "C45": 5.8, "C46": -5.0, "C56": -0.8}, "density_g_per_cm3": 4.5, "hydrostatic_bulk_modulus_GPa": 152, "bulk_modulus_bounds_GPa": [152, 153], "shear_modulus_bounds_GPa": [132, 138], "universal_anisotropy_index": 0.23, "bulk_over_shear_modulus": 1.13, "young_moduli_along_x_y_z_GPa": [319, 303, 359], "linear_compressibilities_along_x_y_z_per_TPa": [2.26, 2.22, 2.08], "longitudinal_sound_speed_km_per_s": 8.6, "transverse_sound_speed_km_per_s": 5.48, "mean_sound_speed_km_per_s": 6.03, "debye_temperature_K": 750, "minimum_lattice_thermal_conductivity_W_per_m_K": 1.9}, "ground_state": {"method": "r²SCAN", "program": "dft", "energy_above_hull_meV_per_atom": 28, "magnetic_order": "none"}, "notes_on_the_results": {"notes": ["The remaining notes are on the crystal's structure and ground state.", "At its size, the gap in r²SCAN is typically 20 to 40% too narrow, by our tests, and can be under half the real one."]}, "run_times": {"this_property": ["r²SCAN relaxation in a fixed cell for the elastic constants, 12 runs (16 atoms, 270 k-points, 5 steps): 33 to 52 s each on 16 vCPUs (AMD EPYC), summing to 8.4 min."]}}